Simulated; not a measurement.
{"formula": "Sr(NO2)2·H2O", "space_group": "P2_1", "property": "surface energy and band edges", "of": {"face": "(1 0 -1)", "termination": "O (out of NOH), with N (out of SrN) at 0.61 Å, O at 0.93 Å, NH at 1.19 Å, O at 1.57 Å, O at 1.79 Å, Sr (out of SrN) at 1.92 Å, OH at 2.24 Å, 2 O at 2.35 Å, NH (out of NOH) at 2.67 Å and O at 2.80 Å beneath it as cut"}, "method": {"name": "r²SCAN on a slab", "program": "dft"}, "notes": ["The cut isn't flat, but goes round some atoms.", "The slab is bare and stoichiometric. A learned potential (PET-OMat) chose its cut and starting positions, from which r²SCAN relaxed it, with its middle held.", "The remaining notes are on the crystal's structure and ground state.", "The gap in r²SCAN is typically 20 to 30% too narrow, by our tests."], "caution": "Some of these results are doubtful; see the notes after them.", "values": {"surface_energy_J_per_m2": null, "ionisation_energy_eV": null, "electron_affinity_eV": null}, "structure": {"cell": {"a": 4.488, "b": 8.905, "c": 12.54, "beta": 99.05}, "sites": [["Sr", "2a", 0.0706, 0, 0.4301], ["Sr", "2a", 0.1216, 0.7769, 0.0786], ["N", "2a", -0.0054, 0.6831, 0.8099], ["N", "2a", 0.422, 0.3786, 0.7653], ["N", "2a", 0.4719, 0.0145, 0.0027], ["N", "2a", 0.4735, 0.7614, 0.4828], ["H", "2a", 0.0896, 0.5695, 0.2823], ["H", "2a", 0.151, 0.8845, 0.672], ["H", "2a", 0.1525, 0.4698, 0.1905], ["H", "2a", 0.3999, 0.0093, 0.6843], ["O", "2a", 0.0017, 0.7113, 0.7122], ["O", "2a", 0.0293, 0.7962, 0.8705], ["O", "2a", 0.1455, 0.3467, 0.7573], ["O", "2a", 0.205, 0.9815, 0.6427], ["O", "2a", 0.2251, 0.5622, 0.2286], ["O", "2a", 0.246, 0.2766, 0.5094], ["O", "2a", 0.2526, 0.4932, 0.9955], ["O", "2a", 0.3797, 0.1393, 0.9633], ["O", "2a", 0.3914, 0.6323, 0.5054], ["O", "2a", 0.4873, 0.4603, 0.6919]], "relaxed_in": "r²SCAN", "starting_structure": "a calculated one from the Materials Project", "slab": {"atoms": 200, "thickness_A": 22.0, "surface_cell": {"a": 8.91, "b": 12.64, "gamma": 90.0}}}, "ground_state": {"method": "r²SCAN", "program": "dft", "energy_above_hull_meV_per_atom": 103, "magnetic_order": "none"}, "notes_on_the_results": {"notes": ["More than 3.5 Å below the face, neighbouring atoms move 0.5 Å against each other as the slab relaxes, so it may no longer be a piece of this crystal. So its figures are unreliable, and none is given as a value.", "The cut breaks 7.1 Sr–O (2.54 to 2.71 Å) and 3.6 Sr–N (2.75 to 2.89 Å) bonds per nm², besides 3.6 H···O (1.79 to 1.91 Å) hydrogen bonds, for the two new faces together."], "on_the_method": {"known_error": "None applies, since it gives no value."}}, "run_times": {"this_property": ["The learned potential PET-OMat, first guess at the structure, which DFT may not use (40 atoms): 22 s on 4 vCPUs (AMD EPYC).", "The learned potential PET-OMat, screening and relaxations of candidate slabs, 5 runs (at most 128 atoms): from 3.2 min (1 face) to 23 min (13 faces) on 16 vCPUs, summing to 43 min.", "r²SCAN relaxation in a fixed cell, 5 runs (cell with vacuum): from 37 s (40 atoms, 8 k-points, 14 steps) to 3.5 min (200 atoms, 4 k-points, 8 steps) on 16 vCPUs, summing to 9.9 min.", "r²SCAN single point, 12 runs: from 8 s (40 atoms, 30 k-points) to 1.9 min (200 atoms, 6 k-points, cell with vacuum) on 16 vCPUs (AMD EPYC), summing to 9.2 min.", "r²SCAN single point with band energies, 2 runs (200 atoms, 6 k-points, bands at 14 k-points, cell with vacuum): 3.4 to 4.1 min each on 16 vCPUs (AMD EPYC).", "r²SCAN single point with band energies, 2 runs (40 atoms, 20 k-points, bands at 1 k-point): 31 s each on 4 vCPUs (AMD EPYC).", "HSE06 single point with band energies (40 atoms, 20 k-points, bands at 2 k-points): 61 s on 16 vCPUs (AMD EPYC).", "HSE06 single point (120 atoms, 2 k-points, cell with vacuum): 1.9 min on 16 vCPUs (AMD EPYC).", "Together these used 19 vCPU-hours.", "These runs were for 5 cuts of its faces together."]}}